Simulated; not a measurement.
{"formula": "SmBiW2O9", "space_group": "Pnma", "property": "an insulator's band gap by Slater's half-occupation idea, a semilocal stand-in for GW", "method": {"name": "the DFT-1/2 method, starting from the crystal as relaxed in r²SCAN", "program": "VASP 6.6.1; Quantum ESPRESSO 7.5 for the free atoms' tabulated potentials", "run_in": "PBEsol-1/2", "in_general": "Ferreira, Marques and Teles's method (2008) adds to PBEsol the change in an atom's potential on losing half an electron, cut off to give the widest gap. It is self-consistent, without spin–orbit coupling. Against Tran and Blaha's measured gaps (2017), ours average 0.3 eV too wide for 32 semiconductors (at worst 1.0), and too narrow for five wide-gap oxides (0.5), seven wide-gap halides (1.0), and copper(I) oxide and halides (0.9). Quantum ESPRESSO's atomic code gives that change in the potential, and VASP the levels. Our own scripts trim the change, add it to the PAW data, choose the shells and radii, and find the band edges.", "caveats": ["Its base functional and its rule for d shells were kept here partly because the alternatives overshot measured gaps further, and this crystal may have been among those compared.", "Our PAW files hold the 4f electrons of Sm in the core, as those of a trivalent ion, so its 4f moments and levels are left out unless a method treats that shell by name."]}, "structure": {"cell": {"a": 32.444, "b": 5.67, "c": 4.005}, "sites": [["Sm", "4c", 0.167, 0.25, 0.2313], ["Bi", "4c", 0.0273, 0.25, 0.8032], ["W", "4c", 0.2938, 0.25, 0.2962], ["W", "4c", 0.422, 0.25, 0.7955], ["O", "4c", 0.24, 0.25, 0.2226], ["O", "4c", 0.2978, 0.25, 0.7402], ["O", "4c", 0.4277, 0.25, 0.2397], ["O", "8d", 0.0284, 0.5228, 0.2332], ["O", "8d", 0.1114, 0.5041, 0.2325], ["O", "8d", 0.1789, 0.0237, 0.7271]], "relaxed_in": "r²SCAN", "starting_structure": "a measured one from the Crystallography Open Database"}, "values": {"band_gap_in_PBEsol-1/2_in_eV": 4.5, "excess_of_the_least_direct_gap_over_the_band_gap_in_PBEsol-1/2_in_eV": 0.07}, "notes_on_the_results": {"notes": ["Band gap in PBEsol-1/2, by VASP, on the structure that r²SCAN gave: 4.50 eV, indirect, from a point near k = (0.35, 0.32, 0.5) to Γ. The least direct gap is 4.57 eV, at a point near k = (0.07, 0, 0.46). Here k is in the reciprocal axes of the conventional cell.", "In plain PBEsol, the valence top's projection on the atoms' orbitals is 86% O p. Bi 6s held at least a quarter of the top at a later stage, once another shell had been corrected. Half an electron was taken from each of O 2p and Bi 6s.", "The radii were scanned on a coarser k-mesh, where plain PBEsol gives a gap of 3.09 eV. Each shell was scanned with the other kept shells corrected. With O 2p's potential cut off at 1.09, 1.27 and 1.49 Å, the gap is 4.14, 4.48 and 4.32 eV, against 2.72 without it, so 1.31 Å was taken, at the peak of a curve through those. With Bi 6s's potential cut off at 1.41, 1.66 and 1.94 Å, the gap is 4.34, 4.46 and 4.42 eV, against 4.02 without it, so 1.72 Å was taken, at the peak of a curve through those.", "With the correction, the projection is 87% O p at the valence top, and 72% W d and 20% O p at the conduction bottom.", "Band gap in r²SCAN itself, by our DFT code in the ground state: 3.50 eV, indirect, from a point near k = (0.35, 0.35, 0.5) to Γ."]}, "run_times": {"this_calculation": ["VASP, PBEsol-1/2 ground state and band-edge search, with the coarser runs that choose the correction (52 atoms, 20 k-points): 4.9 h on 16 vCPUs (AMD EPYC)."]}}